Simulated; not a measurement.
{"formula": "HfSnSi2O7", "space_group": "C2", "property": "point defect", "of": {"defect": "Nb on Hf's site"}, "method": {"name": "r²SCAN supercell at one k-point, searched from several starting structures in PBEsol, relaxed in VASP, given its energies by single points in our DFT code, corrected for its size, and set against HSE06's band edges", "program": "VASP 6.6.1 for the supercells' structures, with our DFT code for their energies, our DFT code for the band edges and the permittivity, and pydefect 0.10.1 for the correction", "known_error": "Twenty donors' levels were 0.15 eV from measured ones on average, but the seven deeper than 0.1 eV were 0.4 off and the worst 1.4; formation energies were 0.5 eV off for Schottky and Frenkel pairs, nearly all in halides, and a like calculation of neutral oxygen vacancies was 0.8 eV off. All those tests but the oxygen vacancies' had VASP's energies for the supercells, and not our DFT code's. The cells weren't relaxed again in our DFT code, which would usually change the energies only slightly. A capture's relaxation and emission peak are more sensitive to that."}, "notes": ["Charges from +1 to −3 were calculated, in a supercell of 88 atoms whose images lie 10.6 Å apart. There, at one mean-value k-point, away from Γ, VASP relaxed 23 defect structures with PBEsol, and then, with r²SCAN, the best at each charge that the defect held. A relaxation stops, often at its first step in the second functional, once it is predicted to gain under 4 meV more in the first or 8 meV in the second, and that gain is counted. One that runs out of steps may have up to 50 meV left. The size correction (after Kumagai and Oba) uses a static permittivity of 11 to 68 by axis.", "The remaining notes are on the crystal's structure and ground state.", "The gap in r²SCAN is typically 20 to 30% too narrow, by our tests."], "caution": "Some of these results are doubtful; see the notes after them.", "values": {"host_band_gap_eV": 4.16, "stable_charges": [1, 0, -1, -2, -3], "transition_levels": [{"charges": "+1/0", "above_valence_band_eV": 2.27, "below_conduction_band_eV": 1.9}, {"charges": "0/-1", "above_valence_band_eV": 2.96, "below_conduction_band_eV": 1.21}, {"charges": "-1/-2", "above_valence_band_eV": 3.24, "below_conduction_band_eV": 0.93}, {"charges": "-2/-3", "above_valence_band_eV": null, "below_conduction_band_eV": null}], "formation_energy_with_fermi_level_at_valence_band_top_eV": {"+1": -1.54, "0": 0.73, "-1": 3.68, "-2": 6.92, "-3": 10.29}, "formation_energy_with_fermi_level_in_mid_gap_eV": 0.54, "growth_for_these_energies": {"favours_the_defect": "most", "chemical_potentials_from_elements_at_0_K_eV": {"Nb": -3.23, "Hf": -6.04}, "in_equilibrium_with": ["the phases into which the crystal would decompose, in its place", "solid SiO₂ from the Materials Project", "solid SnO₂ from the Materials Project", "solid HfSiO₄ from the Materials Project", "solid SnNb₂O₆ from the Materials Project"]}, "unpaired_electrons": {"+1": 0, "0": 1, "-1": 2, "-2": null, "-3": 2}, "capture_of_a_carrier": {"charge_before": 0, "captures": "hole", "zero_phonon_line_eV": 2.27, "relaxation_energy_eV": 1.15, "mean_phonon_energy_meV": 76, "huang_rhys_factor": null, "classical_barrier_to_nonradiative_capture_eV": 0.27, "emission_peak_if_radiative_eV": 1.12, "emission_width_at_300_K_eV": 0.73}}, "structure": {"cell": {"a": 7.013, "b": 8.667, "c": 4.661, "beta": 100.49}, "sites": [["Hf", "2a", 0, 0, 0], ["Sn", "2a", 0, 0.3931, 0], ["Si", "4c", 0.2111, 0.6812, 0.428], ["O", "2b", 0, 0.6268, 0.5], ["O", "4c", 0.1373, 0.1926, 0.2632], ["O", "4c", 0.1808, 0.8404, 0.2381], ["O", "4c", 0.2081, 0.0447, 0.7575]], "relaxed_in": "r²SCAN", "starting_structure": "a calculated one from the Open Quantum Materials Database"}, "ground_state": {"method": "r²SCAN", "program": "our DFT code", "energy_above_hull_meV_per_atom": 97, "magnetic_order": "none"}, "notes_on_the_results": {"notes": ["Aligned by the mean electrostatic potential, HSE06's valence-band top lies 0.46 eV below r²SCAN's, and its conduction-band bottom 0.28 eV above r²SCAN's, whose gap is 3.42 eV with the supercell's settings. These values leave out spin–orbit coupling, which narrows the ground state's gap by 0.04 eV. Unless it is said below, a deep level stays put while those edges move, so its depth changes by that edge's shift.", "The formation energies and levels are from single points in our DFT code with r²SCAN, at the same k-point, on the structures that VASP relaxed: the perfect cell's and the defect's at charges of +1, 0, −1, −2 and −3. The elements' energies are our DFT code's too, as the chemical potentials are. The structures, the spins, the orbitals that decide which states count and the relaxation that follows a capture are VASP's. So are r²SCAN's own gap and band edges above, and the energy by which the perfect crystal traps a carrier, which therefore compares only roughly with the energies here.", "At a charge of +1, it has 6 O at 1.96 to 2.14 Å, where Hf had 6 O at 2.04 to 2.19 Å. At a charge of 0, with one unpaired electron and 88% of the atoms' spin on one Nb, it has 6 O at 1.99 to 2.20 Å, where Hf had 6 O at 2.04 to 2.19 Å. At a charge of −1, with two unpaired electrons and 95% of the atoms' spin on one Nb, it has 6 O at 2.10 to 2.25 Å, where Hf had 6 O at 2.04 to 2.19 Å. At a charge of −2, with three unpaired electrons and 72% of the atoms' spin on one Nb, it has 6 O at 2.09 to 2.27 Å, where Hf had 6 O at 2.04 to 2.19 Å. At a charge of −3, with two unpaired electrons and 95% of the atoms' spin on one Nb, it has 6 O at 2.08 to 2.27 Å, where Hf had 6 O at 2.04 to 2.19 Å, and 2 Sn atoms have moved 0.8 Å off their sites.", "These energies put the crystal 97 meV per atom above its competing phases of other formulas, so it is taken as level with them, which narrows the chemical potentials' range or fixes them.", "At a charge of 0 the defect can capture a hole from the valence-band top, which frees 2.27 eV. The atoms then move, by 4.0 amu^½ Å in mass-weighted distance, and give 1.15 eV to phonons, so the emission peaks at 1.12 eV. Of that relaxation, 0.43 eV is the correction for the cell's size, mostly for the ions' polarisation beyond it. The motion and its forces are only those within the cell. By the forces that set off that motion, the phonons' mean energy is 76 meV, and so the Huang–Rhys factor is 15. That makes the band 0.69 eV wide at half its height in the cold, and 0.73 eV at 300 K. The two states' parabolas cross 0.27 eV up, which is the classical barrier to capture without light. Any error in HSE06's gap passes into these energies. Stiff modes rule the phonons' mean energy, and far softer ones the atoms' motion, so that Huang–Rhys factor can't be trusted. This isn't the light of a transition within Nb's own d or f shells, which wasn't calculated. The hole is taken from its band's edge, though by this method it first traps itself in this crystal, by 1.29 eV, which would lower the zero-phonon line by as much. In our tests in GaN, this method's emission peaks were 0.15 to 0.9 eV too low.", "Where Nb has a partly filled d or f shell, its levels are less sure, since r²SCAN misplaces such a shell. The spin isn't settled, since with one unpaired electron the charge of −2 lies only about 0.01 eV higher than with three.", "O₂ is taken as no richer than at 1000 K and 1 bar, and all else is at 0 K. With the Fermi level less than 1.54 eV above the valence-band top, or less than 0.73 eV below the conduction-band bottom, its energy is below zero, so it would form until it had pushed the Fermi level back. No growth is in equilibrium with so unstable a crystal. Its own atoms' chemical potentials are on average 0.10 eV higher than those that are used, and one element's may be many times that, which would shift the formation energies, but not the levels.", "By this method, the last electron at a charge of −1, −2 and −3 is bound hardly more deeply, if at all, than one that traps itself in the perfect crystal, which gains 1.31 eV with its self-interaction avoided. So it may belong or pass to the host, and those charges may not be stable. The charge −2 is stable by only 0.07 eV, which is within this method's error, so it may not be stable at all. Each charge's spin was chosen at a k-point that splits degenerate levels, and in PBEsol unless another came close there, so a higher one may be the true one. Only the nearest neighbours are listed, so longer bonds may be left out. HSE06 often makes so wide a gap too narrow, by a few tenths of an eV or, in the widest, by over 2 eV, so levels may lie further from one edge or both than is given, and one just inside the true gap may be missed. The edges' error also passes into the formation energies of charged states, and of those with a shallow or localised carrier.", "At one or more charges, the potentials at the distant atoms, on which the correction for the supercell's size is aligned, disagree among themselves. So that correction is unusually uncertain there, and the values that it's likeliest to spoil aren't given."]}, "run_times": {"this_property": ["Our DFT code, r²SCAN single point (11 atoms, 75 k-points): 14 s on 4 vCPUs (Intel Xeon).", "Our DFT code, HSE06 single point (11 atoms, 36 k-points): 23 s on 16 vCPUs (AMD EPYC).", "Our DFT code, r²SCAN single point with band energies (11 atoms, 196 k-points, bands at 4 k-points): 20 s on 4 vCPUs (Intel Xeon).", "Our DFT code, r²SCAN DFPT Γ-point phonons, permittivity and Born charges with their ground state (11 atoms, 75 k-points, further k-points of its own for the field's response): 23 s on 16 vCPUs (AMD EPYC).", "pydefect, finite-size charge corrections, 28 runs: 2 to 4 s each on 4 vCPUs, summing to 67 s.", "Our DFT code, r²SCAN single point, 6 runs (88 atoms, 1 k-point): from 43 s (charged cell) to 2.9 min (spin-polarised, charged cell) on 4 vCPUs (Intel Xeon), summing to 11 min.", "Its runs, timed or not, include those on the perfect crystal, and any on an element, but not those behind its hull of competing phases."]}}